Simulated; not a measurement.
{"step": "Si(CH3)2(CHCH2)* → Si(CH3)2* + CH2CH*", "face": "Cu(111)", "about": "Part of a network of reactions for the thermal atomic layer deposition of Cu on itself. The slab was cut from the crystal at rev-vdW-DF2's lattice (a = 3.608 Å), and is 6.2 Å thick, with its lowest 50% of atoms held. In rev-vdW-DF2's tests of this slab with Cl, CO and an adatom, a finer k-mesh than the energies' moved an energy of adsorption by up to 0.02 eV (1.4%), a wider cell (where the site was the same) by 0.03 eV (2.2%), and more held layers by 0.04 eV (3.0%), where the percentages are of those energies' mean size.", "method": "Plane-wave PAW DFT in our DFT code. rev-vdW-DF2 made the structures and vibrations, from starts that learned potentials proposed, and r²SCAN+rVV10, optB88-vdW and RPBE are single points on those structures. optB88-vdW is close kin to rev-vdW-DF2, so their agreement shows little, and RPBE has no dispersion, so it binds large fragments too weakly. A star marks what is adsorbed. Each fragment is alone in its cell on a clean face, where a film that grows is crowded and rough. Energies are electronic, with no zero-point energy unless they say so. The slab is Cu64, with its lowest 32 atoms held, in a cell of 0.90 nm² by 22.5 Å, with a dipole correction. Its k-mesh is 2×2 shifted for structures and 4×4 shifted for energies, which are extrapolated from a Gaussian smearing of 0.2 eV. Each energy had a search for lower electronic states. rev-vdW-DF2's also tested for a magnet, and the other methods have spin only where it found one. Wavenumbers are with the slab held still, so by the reduced mass the stretch of a bond to one of its atoms is too low, by up to about half where that atom is much the lighter. Reactants and products are each at their lowest found, and apart, from runs that aren't among those timed here. Atoms count as bonded within 1.22 times the sum of their covalent radii plus 0.1 Å, and hollows of different stacking aren't told apart.", "search": "The learned potential PET-MAD began 18 scans and 40 guesses with the bonds half made, and refined the lowest, which it also tried at 24 other places. Another learned potential climbed from 32 copies of the lowest tops. DFT tried 4 of the lowest paths, and a lower one may exist. Moves between sites and conformers are taken to be faster than the step. One calculator jumped between all these structures, which is the likely cause of any warning on its trajectory's energy.", "known_errors": ["Against 15 barriers of small molecules on Ru, Rh, Ir and NiAl, derived from measurements (three are those of functionals that match molecular beams, one of them RPBE), the mean absolute error was 0.41 eV (46% of the mean size) in rev-vdW-DF2, 0.50 (55%) in r²SCAN+rVV10, 0.35 (39%) in optB88-vdW and 0.16 (18%) in RPBE. On average rev-vdW-DF2 put the 7 from the gas 0.56 eV (77%) too low, the 5 splittings on the surface 0.29 eV (31%) too low and the 3 recombinations 0.28 eV (22%) too high. In rev-vdW-DF2, 29 differences between them of over 0.2 eV (0.87 on average) were 58% off, and 86% had the right sign. So rev-vdW-DF2 missed our pass mark (0.2 eV and 25%, with differences under 50% off and 85% right in sign). RPBE met it. Trends between faces are barely tested. No measured case had a halogen, a precursor or a large ligand, or was on Mo or a silicide.", "A random 162 steps were searched again on PET-MAD alone, about three times as hard and from another seed. In rev-vdW-DF2 its top was over 0.1 eV lower (about 14% of a typical barrier) in 24, and that much higher in 11. Only 10 of the lower ones were converged saddles that lead to the products, and those were at most 0.5 eV lower.", "As a test of the program alone, VASP made r²SCAN+rVV10 single points on the same structures for 1099 steps of smaller fragments without spin. Its barriers differed from our DFT code's by a mean 0.004 eV (0.6% of their mean size), and by at most 0.03."], "outcome": "The top is a saddle that was converged on DFT's forces, with a negative curvature along its mode. DFT relaxations from its two sides gave the structures before and after it. Those could stop at 0.05 eV/Å, so either may be a shelf and no true minimum.", "top_above_the_reactants_eV": {"rev-vdW-DF2": 0.93, "r²SCAN+rVV10": 0.89, "optB88-vdW": 0.98, "RPBE": 0.93, "range": "0.09 eV, 10% of their mean size (0.09 eV without RPBE)"}, "reaction_energy_eV": {"rev-vdW-DF2": 0.92, "r²SCAN+rVV10": 0.83, "optB88-vdW": 0.98, "RPBE": 0.88, "range": "0.15 eV, 17% of their mean size (0.15 eV without RPBE)", "signs": "agree"}, "rates": {"about": "By transition-state theory, at kT/h over the highest in free energy of the top and the two sides, with no tunnelling, diffusion or count of equivalent paths. Where two fragments meet, a constant is per site, and is to be multiplied by both coverages. The adsorbate's atoms vibrate harmonically on a rigid slab, with imaginary modes and those under 50 cm⁻¹ raised to that, which understates the entropy of what is loosely bound.", "°C": [200, 300, 400], "forward": {"rev-vdW-DF2_zero_point_change_to_the_top_eV": -0.08, "rev-vdW-DF2_prefactor_over_the_top_at_300_°C_per_s": "1.0e+13", "log10_rate_constant_per_s": {"rev-vdW-DF2": [3.8, 5.5, 6.7], "r²SCAN+rVV10": [4.3, 5.8, 7.0], "optB88-vdW": [3.3, 5.1, 6.3], "RPBE": [3.9, 5.5, 6.7], "range": [1.0, 0.7, 0.7], "range_without_RPBE": [1.0, 0.7, 0.7]}}, "backward": {"rev-vdW-DF2_zero_point_change_to_the_top_eV": 0.0, "rev-vdW-DF2_prefactor_over_the_top_at_300_°C_per_s": "2.1e+12", "log10_rate_constant_per_s": {"rev-vdW-DF2": [12.2, 12.2, 12.2], "r²SCAN+rVV10": [11.7, 11.8, 11.9], "optB88-vdW": [12.4, 12.4, 12.4], "RPBE": [11.9, 11.9, 12.0], "range": [0.7, 0.6, 0.5], "range_without_RPBE": [0.7, 0.6, 0.5]}}}, "in_rev-vdW-DF2": {"apart": {"Si(CH3)2(CHCH2)*": "C to 1 Cu (×2); Si to 2 Cu", "Si(CH3)2*": "Si to 3 Cu", "CH2CH*": "C to 3 Cu; C to 1 Cu"}, "along_the_path": {"before": {"eV_against_the_top_on_the_structures_mesh": -1.01, "parting_C4–Si6_Å": 1.9, "bonded": "C to 1 Cu (×2); Si to 3 Cu"}, "top": {"eV_against_the_top_on_the_structures_mesh": 0.0, "parting_C4–Si6_Å": 3.66, "bonded": "C to 1 Cu; C to 3 Cu; Si to 4 Cu"}, "after": {"eV_against_the_top_on_the_structures_mesh": -0.1, "parting_C4–Si6_Å": 4.52, "bonded": "C to 3 Cu; Si to 3 Cu"}}, "at_the_top": {"bonds_to_the_slab_Å": {"C1–Cu(s)": [2.31], "C4–Cu(s)": [1.98, 2.15, 2.37], "Si6–Cu(s)": [2.36, 2.37, 2.71, 2.75]}, "own_bonds_Å": {"C1–C4": 1.38, "Si6–C7": 1.9, "Si6–C11": 1.9}, "bader_charge_e": -0.19, "bader_charges_e": {"C1": -0.11, "C4": -0.35, "Si6": 1.49, "C7": -0.69, "C11": -0.69}, "work_function_eV": {"clean": 5.02, "with_it": 4.15}, "d_band_centre_of_the_bonded_atoms_when_clean_eV": -2.44, "largest_move_of_a_slab_atom_Å": 0.33, "wavenumbers_cm-1": "58i 50 80 90 98 119 120 135 177 187 191 252 273 389 468 629 644 678 706 726 849 879 926 960 1203 1215 1215 1305 1373 1386 1387 1405 1468 2834 2918 2920 2976 2987 2994 3028 3030 3052", "structure_Å": "C1 0.00 0.00 2.38; H2 0.66 -0.39 3.16; H3 -0.02 1.09 2.29; C4 -0.87 -0.82 1.69; H5 -0.84 -1.86 2.07; Si6 -4.08 0.91 1.91; C7 -5.14 -0.11 3.12; H8 -5.69 0.59 3.78; H9 -5.86 -0.77 2.62; H10 -4.47 -0.71 3.75; C11 -3.05 1.95 3.12; H12 -2.29 2.58 2.63; H13 -2.55 1.28 3.84; H14 -3.74 2.61 3.68; Cu(s) 0.50 -0.26 0.13; Cu(s) -0.81 -2.48 0.00; Cu(s) -2.17 -0.25 0.31; Cu(s) -4.63 -0.29 -0.05; Cu(s) -5.85 1.94 0.13; Cu(s) -3.36 1.99 -0.06"}}, "run_times": ["a search for a fragment's poses with the learned potential PET-MAD (78 atoms): 777 s on 16 vCPUs (Intel Xeon).", "a search for a step's saddles with the learned potential PET-MAD (78 atoms): 2,089 s on 16 vCPUs (Intel Xeon).", "rev-vdW-DF2 search for a saddle and its ends in our DFT code, with the learned potential PET-MAD choosing the steps, 2 runs (78 atoms): 509 to 1,922 s each on 16 vCPUs (AMD EPYC).", "rev-vdW-DF2 relaxation of a slab in our DFT code (64 atoms): 33 s on 16 vCPUs (AMD EPYC).", "rev-vdW-DF2 single point on a slab in our DFT code, with a search for lower electronic states, 3 runs (64 to 78 atoms): 61 to 782 s each on 16 vCPUs (AMD EPYC, Intel Xeon).", "r²SCAN+rVV10 single point on a slab in our DFT code, with a search for lower electronic states, 2 runs (64 to 78 atoms): 156 to 207 s each on 16 vCPUs (AMD EPYC).", "optB88-vdW single point on a slab in our DFT code, with a search for lower electronic states, 2 runs (64 to 78 atoms): 51 to 79 s each on 16 vCPUs (AMD EPYC).", "RPBE single point on a slab in our DFT code, with a search for lower electronic states, 2 runs (64 to 78 atoms): 42 to 88 s each on 16 vCPUs (AMD EPYC, Intel Xeon).", "searches for saddles and their ends with a learned potential, and not DFT (78 atoms): 23 s on one shared H100.", "rev-vdW-DF2 force constants of an adsorbate by finite differences in our DFT code, 3 runs (78 atoms): 384 to 454 s each on 16 vCPUs (AMD EPYC, Intel Xeon)."]}